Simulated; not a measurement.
{"formula": "YNi2P2", "space_group": "I4/mmm", "property": "surface energy and work function", "of": {"face": "(0 0 1)", "termination": "half a plane of Y, with P at 1.16 Å beneath it as cut"}, "method": {"name": "r²SCAN on a slab", "program": "dft", "known_error": "In our r²SCAN tests, work functions were 0.2 eV too low on average and up to 0.7 (37 faces of 16 crystals), and five elements' mean surface energies within 21% of measurement; compounds' are untested."}, "notes": ["The slab has no spin, so any moment that Ni would take up at the face is left out.", "The surface stress is rough: in our test on one face of a metal, it went from 0.8 to 1.9 N/m with the mesh and the thickness.", "The cut leaves half of one plane on each side, and a face that ends in a whole plane can have very different values.", "The cut breaks 26.8 Y–Ni (3.03 Å), 26.8 Y–P (2.97 Å) and 6.7 P–P (2.32 Å) bonds per nm², for the two new faces together.", "The slab is bare and stoichiometric. A learned potential (PET-OMat) chose its cut and starting positions, from which r²SCAN relaxed it. A reconstruction may have been missed, and no other thickness was tried."], "structure": {"cell": {"a": 3.864, "c": 9.327}, "sites": [["Y", "2a", 0, 0, 0], ["Ni", "4d", 0, 0.5, 0.25], ["P", "4e", 0, 0, 0.3757]], "relaxed_in": "r²SCAN", "starting_structure": "a calculated one from the Materials Project", "slab": {"atoms": 30, "thickness_A": 14.0, "surface_cell": {"a": 3.86, "b": 7.73, "gamma": 90.0}}}, "values": {"surface_energy_J_per_m2": 1.45, "work_function_eV": 2.72, "tensile_surface_stress_averaged_over_directions_N_per_m": 2.0, "outer_atoms_move_out_from_slab_middle_A": {"Y": -0.25}}, "ground_state": {"method": "r²SCAN", "program": "dft", "energy_above_hull_meV_per_atom": 0, "magnetic_order": "none"}, "run_times": {"this_property": ["The learned potential PET-OMat, first guess at the structure, which DFT may not use (5 atoms): 8 s on 4 vCPUs (AMD EPYC).", "The learned potential PET-OMat, screening and relaxations of candidate slabs, 3 runs (at most 112 atoms): from 29 s (1 face) to 2.4 min (12 faces) on 16 vCPUs, summing to 3.5 min.", "r²SCAN relaxation in a fixed cell, 3 runs (cell with vacuum): from 31 s (20 atoms, 100 k-points, 4 steps) to 42 s (30 atoms, 50 k-points, 5 steps) on 16 vCPUs (AMD EPYC), summing to 1.9 min.", "r²SCAN single point, 4 runs: from 16 s (10 atoms, 1,372 k-points) to 63 s (30 atoms, 112 k-points, cell with vacuum) on 16 vCPUs (AMD EPYC), summing to 2.2 min.", "r²SCAN single point, 2 runs (5 atoms): 36 s (3,724 k-points) and 90 s (3,024 k-points) on 4 vCPUs (AMD EPYC).", "Together these used 2.1 vCPU-hours.", "These runs were for 3 cuts of its faces together."]}}